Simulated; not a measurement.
{"formula": "AlGe", "space_group": "Imm2", "property": "electric field gradients and quadrupole couplings", "method": {"name": "r²SCAN", "program": "dft", "known_error": "In our tests on 74 crystals, 83 quadrupole couplings of various elements lay typically 10% from the measured ones, and within 25% four times in five, though small ones can be far off."}, "notes": ["The gradients are for atoms at rest. Vzz is the tensor's principal value of largest size. A coupling is the size of eQVzz/h, for the isotope's tabulated quadrupole moment Q (Stone, IAEA, INDC(NDS)-0833, 2021)."], "caution": "Some of these results are doubtful; see the notes after them.", "values": {"sites": {"Al": {"Vzz_1e21_V_per_m2": 2.35, "asymmetry": 0.27, "Vzz_axis": "along a", "isotope": "27Al", "quadrupole_coupling_size_MHz": 8.33, "highest_NQR_line_MHz": 2.47}, "Ge": {"Vzz_1e21_V_per_m2": 16.7, "asymmetry": 0.29, "isotope": "73Ge", "quadrupole_coupling_size_MHz": 79.1, "highest_NQR_line_MHz": 13.1}}}, "structure": {"cell": {"a": 3.026, "b": 4.273, "c": 6.696}, "sites": [["Al", "2a", 0, 0, 0], ["Ge", "2b", 0, 0.5, 0.1896]], "relaxed_in": "r²SCAN", "starting_structure": "a calculated one from the Alexandria database"}, "ground_state": {"method": "r²SCAN", "program": "dft", "energy_above_hull_meV_per_atom": 70, "magnetic_order": "none"}, "notes_on_the_results": {"notes": ["By Löwdin's projections, Al's p orbital along the axis of Vzz holds 0.56 electrons, and the two across it 0.64 each on average. These counts move charge from anions to cations, so they compare only between sites with like neighbours, and to about 0.03 electron. In our tests an imbalance of under 0.2 electron followed the gradient poorly.", "At Ge, a coarser mesh of k-points may change the gradient by up to a quarter, or by 0.04 × 10²¹ V/m² where it is small."]}, "run_times": {"this_property": ["r²SCAN single point with electric field gradients (2 atoms, 23,328 k-points): 17 s on 16 vCPUs (AMD EPYC).", "r²SCAN single point with electric field gradients (2 atoms, 8,640 k-points): 21 s on 4 vCPUs (AMD EPYC).", "r²SCAN single point (2 atoms, 5,184 k-points): 18 s on 4 vCPUs (AMD EPYC).", "Together these used 7.1 vCPU-minutes."]}}